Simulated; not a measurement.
{"material": "amorphous Ti₂₂Te₇₈ oxide", "nominal_atomic_percent": {"O": 66.67, "Te": 26.0, "Ti": 7.33}, "how_its_cells_were_made": "The learned potential PET-MAD-S 1.6 cooled 6 melts of about 100 atoms (starting temperature 2800 to 3200 K) at 62 to 70 K/ps, with its pressure corrected to DFT's, to 45% of their starting temperature, and then to 300 K in a few ps. VASP, in r²SCAN+rVV10 without spin, then relaxed each glass's atoms and volume at 0 K. Springs kept the hot anions from pairing. So fast a quench leaves more disorder than a real glass has, and the composition may really crystallise or unmix.", "cell": "Number 4 of 6. One cell's values scatter about the glass's.", "atoms_in_the_cell": {"O": 66, "Te": 26, "Ti": 7}, "structure": {"method": "A learned potential's quench, last relaxed in r²SCAN+rVV10 by our DFT code.", "cubic_cell_side_angstrom": 11.394, "positions_angstrom": {"O": [[3.46, 2.33, 0.82], [1.53, 10.93, 11.09], [2.62, 5.52, 10.47], [10.13, 4.87, 7.89], [7.67, 4.22, 6.6], [4.81, 8.95, 7.13], [6.33, 3.17, 8.61], [5.57, 1.59, 10.76], [2.32, 0.93, 4.93], [7.76, 6.89, 2.76], [1.65, 3.88, 8.4], [10.78, 2.08, 8.64], [6.47, 5.06, 3.96], [0.04, 5.29, 0.34], [9.87, 5.01, 2.93], [1.22, 3.51, 4.04], [3.76, 4.42, 3.43], [3.2, 3.42, 5.92], [0.75, 11.35, 8.13], [7.52, 5.61, 9.07], [10.45, 2.27, 3.44], [9.09, 1.84, 6.37], [7.09, 9.8, 3.14], [1.92, 2.05, 10.23], [0.72, 6.6, 9.27], [3.35, 7.15, 7.88], [6.52, 10.91, 5.36], [5.38, 0.62, 8.41], [4.43, 7.39, 10.77], [9.4, 3.16, 1.11], [9.54, 10.97, 7.54], [4.81, 1.37, 6.11], [4.85, 7.31, 3.53], [2.57, 9.42, 9.13], [8.65, 5.92, 0.26], [11.39, 8.26, 4.99], [1.23, 5.95, 6.86], [6.02, 6.18, 1.0], [7.42, 10.96, 0.62], [3.47, 10.85, 6.82], [1.01, 6.21, 3.34], [5.74, 3.21, 2.19], [7.74, 8.38, 10.38], [0.04, 1.81, 0.4], [5.22, 6.31, 6.06], [5.32, 10.11, 10.25], [1.56, 9.9, 3.38], [5.52, 9.06, 1.31], [0.4, 2.22, 6.17], [4.16, 4.86, 8.38], [9.82, 10.0, 3.17], [7.26, 7.72, 7.02], [8.51, 1.83, 10.47], [3.45, 11.29, 1.39], [7.36, 2.47, 4.3], [10.48, 7.86, 11.19], [11.12, 0.03, 5.21], [10.28, 5.86, 5.36], [8.72, 9.4, 5.48], [6.99, 10.25, 7.85], [3.04, 8.15, 1.73], [4.32, 1.44, 3.34], [1.45, 1.05, 2.53], [5.14, 4.38, 10.84], [10.25, 11.13, 10.48], [4.02, 9.98, 3.81]], "Te": [[10.85, 6.43, 7.16], [10.93, 3.67, 2.07], [0.79, 6.86, 11.18], [4.07, 9.21, 0.05], [5.03, 1.45, 1.43], [7.54, 5.32, 1.73], [5.35, 3.28, 4.08], [7.42, 9.23, 1.27], [2.81, 9.03, 7.34], [5.54, 7.14, 7.74], [4.62, 3.26, 9.35], [4.17, 5.76, 0.41], [8.53, 9.31, 7.42], [8.15, 10.85, 4.3], [10.69, 6.8, 3.7], [6.57, 0.17, 9.86], [2.42, 4.74, 4.75], [8.96, 7.02, 10.15], [8.13, 3.96, 8.46], [3.01, 1.55, 6.61], [0.39, 10.32, 9.69], [6.4, 6.92, 4.49], [8.76, 3.29, 5.23], [3.07, 8.37, 3.58], [9.54, 1.15, 0.42], [0.48, 3.17, 9.72]], "Ti": [[2.39, 5.6, 8.55], [11.28, 9.91, 4.2], [10.72, 0.95, 7.16], [1.9, 1.15, 0.59], [5.44, 11.02, 6.82], [2.94, 0.08, 3.23], [0.54, 1.73, 4.45]]}}, "density": {"method": "The volume that VASP's r²SCAN+rVV10 gave after the learned potential's quench.", "known_error": "It was 4% from the measured density (root mean square) in 45 oxide glasses and dense films.", "g_per_cm3": 5.29}, "thermal_conductivity": {"method": "Calculated by the harmonic theory of Allen and Feldman, in r²SCAN+rVV10 without spin, by our plane-wave PAW DFT code. That relaxed the cell's atoms again at its volume, to 0.003 eV/Å, and found its force constants by perturbation theory, at 500 eV and Γ. They were interpolated to 4×4×4 wavevectors, with the long-ranged forces of the Born charges. A mode's diffusivity sums its couplings to the others by the heat flux, and we gave that sum's delta function a Gaussian's standard deviation of 0.98 meV, which is four spacings of the lower half of the modes. The modes have Bose–Einstein statistics, and the structure is frozen at every temperature. Anharmonicity, the long free paths of sound waves, any electrons' heat and a film's interfaces are left out.", "known_error": "It usually reads low, and it failed its check on films. For about 55 bulk oxide glasses at room temperature, it gave a median 0.8 of the measured value, and 0.65 to 1.1 for eight in ten. About a quarter of those were measured as diffusivities, which we multiplied by our own heat capacities. For 19 oxide and nitride films the median was 0.8 too, but that range was 0.5 to 1.6, and it predicted the changes between one laboratory's films no better than assuming none. In–Zn and In–Ga–Zn oxides read 0.45 to 0.75, and no oxide of Hf or Zr could be checked. Other temperatures are nearly unchecked, and the cold values can be much lower still, as Si₃N₄'s was at 100 K.", "cautions": ["Some of these results are doubtful; see the notes after them."], "at_300_k_w_per_m_k": 0.618, "along_x_y_and_z_at_300_k_w_per_m_k": [0.65, 0.589, 0.614], "by_temperature_w_per_m_k": {"100 K": 0.347, "150 K": 0.45, "200 K": 0.524, "250 K": 0.578, "300 K": 0.618, "400 K": 0.668, "500 K": 0.697, "600 K": 0.715}, "notes_on_the_results": {"cautions": ["In this cell, some interpolated modes away from Γ are imaginary, and are left out."]}}, "dielectric_response": {"method": "Perturbation theory in r²SCAN+rVV10 by our DFT code, on a shifted 2×2×2 mesh, with the ions' part from the harmonic modes at Γ. One soft mode can dominate that part in a cell.", "known_error": "These weren't themselves checked against measurements. In 356 oxide cells both constants were a median 2% above those of a method in VASP, whose static constant erred by about 25% against measured oxides. That one was 1.6 to 1.8 times too high for five of nine films with much La or Zr, and only 0.4 to 0.6 of the four highest measured constants, those of Nb₂O₅, SrTa₂O₆, LaLuO₃ and a bismuth borate.", "electronic_dielectric_constant": 4.89, "static_dielectric_constant": 26.0, "mean_born_charges_e": {"O": -2.35, "Te": 4.56, "Ti": 5.2}}, "run_times": ["r²SCAN+rVV10 relaxation, perturbation theory with a field and Allen–Feldman sums in our DFT code (99 atoms): 692 s on 16 vCPUs (AMD EPYC)."]}